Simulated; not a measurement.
{"formula": "InGaAs2", "space_group": "P-4m2", "property": "point defect", "of": {"defect": "Mg on In's site"}, "method": {"name": "DD-RSH-CAM supercell at one k-point, with the atoms held where r²SCAN+rVV10 left them after a search in PBEsol, and corrected for its size", "program": "VASP 6.6.1, with our DFT code for the band gap and the permittivities, and pydefect 0.10.1 for the correction", "known_error": "Four deep acceptors' levels were 0.4 to 1.2 eV deeper than measured."}, "notes": ["Only the nearest neighbours are listed, so longer bonds may be left out.", "A shallow level's depth isn't the hybrid's own, since the model takes its mass and permittivity from the study in r²SCAN."], "caution": "The crystal's structure or ground state is in some doubt; see the notes after the results.", "structure": {"cell": {"a": 4.136, "c": 5.898}, "sites": [["In", "1a", 0, 0, 0], ["Ga", "1c", 0.5, 0.5, 0.5], ["As", "2g", 0, 0.5, 0.2702]], "relaxed_in": "r²SCAN+rVV10", "starting_structure": "a calculated one from the Materials Project"}, "values": {"host_band_gap_eV": 0.8, "stable_charges": [0, -1], "transition_levels": [{"charges": "0/-1", "above_valence_band_eV": 0.02, "below_conduction_band_eV": 0.77, "kind": "shallow acceptor"}]}, "ground_state": {"method": "r²SCAN+rVV10", "program": "our DFT code", "energy_above_hull_meV_per_atom": 23, "magnetic_order": "none"}, "notes_on_the_results": {"notes": ["Charges from +1 to −1 were calculated, in a supercell of 48 atoms whose images lie 11.0 Å apart. There, at one mean-value k-point, away from Γ, VASP relaxed six defect structures with PBEsol, and then, with r²SCAN+rVV10, the best at each charge that the defect held. A relaxation stops, often at its first step in the second functional, once it is predicted to gain under 4 meV more in the first or 8 meV in the second, and that gain is counted. One that runs out of steps may have up to 50 meV left. The size correction (after Kumagai and Oba) uses a static permittivity of 14.7 to 15.3 by axis. Across a direct gap of only 0.37 eV that permittivity may be too large, and so the correction too small.", "VASP then ran DD-RSH-CAM on two of the defect's structures and on the perfect cell, with the atoms held. Those are the states that were stable in r²SCAN or might become so, and the hybrid hasn't tested any other charge. The valence-band top is the perfect cell's highest level, moved by r²SCAN's step from its k-point to the true top, and the gap of 0.8 eV is DD-RSH-CAM's by our DFT code. DD-RSH-CAM's share of exact exchange falls from 100% at short range to 8% at long range, which is the inverse of the crystal's electronic permittivity, and is half way between at 0.4 Å.", "As the Fermi level rises through the gap, the defect's charge goes from 0 to −1. (0/−1) is shallow: no deeper state of its hole was found, and a hydrogen-like model with a calculated band mass of 0.38 free-electron masses binds it by roughly 0.023 eV. No positive state was found to be stable in the gap.", "Counting from the valence-band top, the study from r²SCAN+rVV10's energies, in HSE06's gap of 0.7 eV, has (0/−1) shallow, about 0.023 eV from the valence-band top by a hydrogen-like model.", "At a charge of −1, it has 4 As at 2.55 Å, where In had 4 As at 2.61 Å.", "The remaining notes are on the crystal's structure and ground state.", "Another structure of this formula, one from Alexandria in space group I-42d, lies 15 meV per atom below the crystal.", "In r²SCAN+rVV10, a gap as narrow as this crystal's is often half the real one, or less."]}, "run_times": {"this_property": ["Our DFT code, r²SCAN DFPT permittivity and Born charges with their ground state (4 atoms, 392 k-points, further k-points of its own for the field's response): 67 s on 4 vCPUs (AMD EPYC).", "Our DFT code, RPA@r²SCAN dielectric matrix at one q-point with its ground state (4 atoms, 4 k-points, 905 empty bands, 150 eV screening cutoff): 5 s on 16 vCPUs (AMD EPYC).", "Our DFT code, DD-RSH-CAM single point (4 atoms, 245 k-points): 20 s on 16 vCPUs (AMD EPYC).", "Our DFT code, DD-RSH-CAM's screened stand-in single point with band energies (4 atoms, 245 k-points, bands at 1 k-point): 24 s on 16 vCPUs (AMD EPYC).", "Our DFT code, r²SCAN single point, 2 runs (4 atoms): 5 s (96 k-points) and 10 s (392 k-points) on 4 vCPUs (AMD EPYC).", "Our DFT code, r²SCAN single point with band energies, 4 runs (4 atoms): from 6 s (216 k-points, bands at 3 k-points) to 14 s (216 k-points, bands at 138 k-points) on 4 vCPUs (AMD EPYC), summing to 34 s.", "Our DFT code, HSE06 single point with band energies (4 atoms, 245 k-points, bands at 1 k-point): 33 s on 16 vCPUs (AMD EPYC).", "Our DFT code, r²SCAN DFPT Γ-point phonons, permittivity and Born charges with their ground state (4 atoms, 392 k-points, further k-points of its own for the field's response): 38 s on 16 vCPUs (AMD EPYC).", "pydefect, finite-size charge corrections, 6 runs: 2 to 3 s each on 4 vCPUs, summing to 15 s.", "Its runs, timed or not, include those on the perfect crystal, and the semilocal search for the defect's structures."]}}